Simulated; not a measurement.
{"material": "amorphous Sn₅₇Zn₂₀Ga₁₄Al₉ oxide", "nominal_atomic_percent": {"Al": 3.35, "Ga": 5.21, "O": 62.76, "Sn": 21.23, "Zn": 7.45}, "how_its_cells_were_made": "The learned potential PET-MAD-S 1.6 cooled 6 melts of about 99 atoms (starting temperature 3200 to 3600 K) at 71 to 80 K/ps, with its pressure corrected to DFT's, to 45% of their starting temperature, and then to 300 K in a few ps. VASP, in r²SCAN+rVV10 without spin, then relaxed each glass's atoms and volume at 0 K. Springs kept the hot anions from pairing. So fast a quench leaves more disorder than a real glass has, and the composition may really crystallise or unmix.", "cell": "Number 5 of 6. One cell's values scatter about the glass's.", "atoms_in_the_cell": {"Al": 3, "Ga": 5, "O": 61, "Sn": 21, "Zn": 7}, "structure": {"method": "A learned potential's quench, last relaxed in r²SCAN+rVV10 by our DFT code.", "cubic_cell_side_angstrom": 10.7, "positions_angstrom": {"Al": [[6.57, 5.01, 8.37], [5.06, 7.57, 8.06], [4.38, 9.51, 10.31]], "Ga": [[5.28, 2.35, 8.47], [8.62, 1.92, 2.35], [10.39, 8.97, 2.16], [1.84, 4.27, 3.91], [10.55, 2.39, 5.42]], "O": [[9.11, 2.35, 0.59], [7.01, 1.02, 2.1], [5.78, 10.48, 0.04], [8.88, 1.24, 8.66], [3.56, 1.7, 0.8], [4.77, 9.03, 7.16], [10.53, 0.68, 5.89], [4.52, 0.19, 5.57], [7.04, 7.73, 1.15], [0.18, 4.24, 4.94], [0.74, 5.51, 2.93], [8.91, 3.65, 2.93], [0.07, 3.03, 7.27], [9.43, 7.46, 8.46], [5.22, 8.06, 9.75], [9.6, 8.79, 6.21], [1.87, 9.29, 6.54], [6.12, 3.77, 1.67], [3.51, 4.68, 4.7], [8.47, 6.32, 3.55], [3.46, 6.44, 0.26], [5.48, 3.91, 7.55], [0.96, 6.93, 6.32], [0.72, 7.84, 1.13], [8.96, 5.71, 6.31], [0.78, 2.79, 1.72], [0.41, 10.48, 1.03], [6.52, 6.62, 7.66], [1.57, 7.68, 9.16], [6.31, 2.23, 10.04], [3.66, 1.55, 8.44], [6.18, 0.89, 7.66], [2.25, 4.39, 7.08], [3.85, 6.33, 7.95], [3.04, 3.9, 9.51], [5.33, 6.31, 2.54], [2.66, 0.04, 3.31], [0.44, 5.27, 8.7], [6.11, 5.22, 10.05], [5.74, 9.16, 2.92], [8.67, 2.93, 5.61], [6.87, 8.1, 5.33], [6.33, 4.8, 4.7], [7.6, 0.13, 4.95], [8.14, 4.3, 8.67], [7.35, 9.3, 7.77], [8.91, 5.24, 0.49], [2.76, 7.56, 3.37], [0.28, 9.16, 3.85], [3.28, 9.15, 0.92], [4.72, 2.33, 3.39], [8.61, 9.12, 2.73], [3.11, 4.45, 2.19], [8.45, 10.25, 10.68], [0.28, 9.99, 9.12], [2.38, 1.43, 6.37], [1.65, 2.43, 4.11], [1.24, 5.1, 0.4], [1.1, 2.05, 9.81], [9.83, 0.93, 3.25], [3.11, 9.91, 9.21]], "Sn": [[9.47, 10.23, 4.75], [7.13, 9.76, 1.49], [2.34, 5.8, 9.21], [2.16, 6.44, 1.82], [10.14, 0.92, 10.2], [0.28, 5.12, 6.73], [7.3, 0.13, 9.12], [5.43, 1.96, 1.26], [1.96, 2.65, 8.04], [2.33, 3.24, 0.56], [3.29, 10.49, 7.26], [8.32, 4.65, 4.65], [6.9, 7.47, 3.35], [6.28, 10.03, 6.12], [8.16, 7.54, 6.88], [10.27, 4.42, 1.61], [1.58, 9.21, 10.49], [0.37, 8.46, 7.63], [4.98, 4.39, 3.3], [3.34, 1.42, 4.52], [5.48, 6.62, 0.51]], "Zn": [[1.59, 8.1, 4.85], [1.04, 0.98, 2.67], [4.05, 4.89, 6.55], [3.73, 9.2, 2.85], [8.77, 2.83, 7.57], [9.45, 5.81, 9.47], [7.58, 3.82, 10.69]]}}, "density": {"method": "The volume that VASP's r²SCAN+rVV10 gave after the learned potential's quench.", "known_error": "It was 4% from the measured density (root mean square) in 45 oxide glasses and dense films.", "g_per_cm3": 5.9}, "thermal_conductivity": {"method": "Calculated by the harmonic theory of Allen and Feldman, in r²SCAN+rVV10 without spin, by our plane-wave PAW DFT code. That relaxed the cell's atoms again at its volume, to 0.003 eV/Å, and found its force constants by perturbation theory, at 500 eV and Γ. They were interpolated to 4×4×4 wavevectors, with the long-ranged forces of the Born charges. A mode's diffusivity sums its couplings to the others by the heat flux, and we gave that sum's delta function a Gaussian's standard deviation of 1.1 meV, which is four spacings of the lower half of the modes. The modes have Bose–Einstein statistics, and the structure is frozen at every temperature. Anharmonicity, the long free paths of sound waves, any electrons' heat and a film's interfaces are left out.", "known_error": "It usually reads low, and it failed its check on films. For about 55 bulk oxide glasses at room temperature, it gave a median 0.8 of the measured value, and 0.65 to 1.1 for eight in ten. About a quarter of those were measured as diffusivities, which we multiplied by our own heat capacities. For 19 oxide and nitride films the median was 0.8 too, but that range was 0.5 to 1.6, and it predicted the changes between one laboratory's films no better than assuming none. In–Zn and In–Ga–Zn oxides read 0.45 to 0.75, and no oxide of Hf or Zr could be checked. Other temperatures are nearly unchecked, and the cold values can be much lower still, as Si₃N₄'s was at 100 K.", "at_300_k_w_per_m_k": 0.767, "along_x_y_and_z_at_300_k_w_per_m_k": [0.752, 0.786, 0.763], "by_temperature_w_per_m_k": {"100 K": 0.421, "150 K": 0.559, "200 K": 0.654, "250 K": 0.72, "300 K": 0.767, "400 K": 0.825, "500 K": 0.858, "600 K": 0.877}}, "dielectric_response": {"method": "Perturbation theory in r²SCAN+rVV10 by our DFT code, on a shifted 2×2×2 mesh, with the ions' part from the harmonic modes at Γ. One soft mode can dominate that part in a cell.", "known_error": "These weren't themselves checked against measurements. In 356 oxide cells both constants were a median 2% above those of a method in VASP, whose static constant erred by about 25% against measured oxides. That one was 1.6 to 1.8 times too high for five of nine films with much La or Zr, and only 0.4 to 0.6 of the four highest measured constants, those of Nb₂O₅, SrTa₂O₆, LaLuO₃ and a bismuth borate.", "electronic_dielectric_constant": 3.96, "static_dielectric_constant": 14.9, "mean_born_charges_e": {"Al": 2.78, "Ga": 2.92, "O": -2.01, "Sn": 4.0, "Zn": 2.24}}, "run_times": ["r²SCAN+rVV10 relaxation, perturbation theory with a field and Allen–Feldman sums in our DFT code (97 atoms): 533 s on 16 vCPUs (AMD EPYC)."]}